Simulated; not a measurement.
{"formula": "K2SrTa2O7", "space_group": "I4/mmm", "property": "phonon spectrum", "method": {"name": "harmonic phonons by finite displacements in r²SCAN", "program": "Our DFT code for the forces and phonopy 4.13 for the interpolation, with our own scripts for the force constants and sums", "known_error": "In our tests of r²SCAN, 11 of 136 crystals with a measured structure had an imaginary mode, and in 7 crystals whose lowest mode was at 20i to 73i cm⁻¹, VASP's lay within 9 cm⁻¹ of it."}, "notes": ["The force constants are from frozen waves at 4 distinct wavevectors, on a superlattice that is at least 7 Å across.", "The LO–TO splitting is from Born charges and ε∞ found by perturbation theory in our DFT code with r²SCAN.", "The optical frequencies at Γ are without the shift of the longitudinal modes.", "The zone's boundary is listed only where a wave doubles the cell.", "The dispersion's lines are in the reciprocal axes of the conventional cell, and run from Γ up to the wave that doubles the primitive cell. A point with * is interpolated, which is least sure for the lowest branches, and can make a real mode imaginary. At ζ = 0 the longitudinal modes have their shift for that direction. On a superlattice under 10 Å across, a low mode with * can be off by half or more, as one was in our test of HfVGe.", "A negative frequency is an imaginary one.", "Wavevectors q are in the reciprocal axes of the conventional cell.", "The values leave out spin–orbit coupling.", "The remaining notes are on the crystal's structure and ground state.", "The gap in r²SCAN is typically 20 to 30% too narrow, by our tests."], "caution": "Some of these results are doubtful; see the notes after them.", "values": {"has_imaginary_modes": true, "most_imaginary_frequency_cm-1": -24, "most_imaginary_at": "q = (1/2, 1/2, 0)", "highest_frequency_cm-1": 912, "optical_frequencies_at_gamma_cm-1": [67, 67, 100, 100, 124, 124, 132, 132, 134, 139, 149, 149, 157, 164, 188, 188, 216, 216, 243, 243, 283, 295, 295, 302, 386, 434, 571, 571, 581, 586, 586, 785, 810], "highest_longitudinal_frequency_at_gamma_cm-1": 821, "frequencies_at_zone_boundary_cm-1": {"q = (1/2, 1/2, 0)": [-24, 36, 48, 61, 115, 121, 121, 122, 126, 133, 136, 149, 149, 155, 175, 179, 197, 211, 213, 276, 278, 321, 326, 374, 377, 428, 433, 434, 443, 484, 610, 619, 700, 700, 908, 912], "q = (0, 0, 1)": [24, 24, 54, 62, 62, 105, 105, 113, 120, 120, 134, 134, 150, 150, 155, 167, 181, 188, 188, 218, 218, 240, 240, 283, 296, 296, 302, 427, 435, 571, 571, 586, 586, 710, 810, 821], "q = (1/2, 0, 1/2)": [82, 85, 91, 101, 102, 103, 111, 120, 120, 125, 127, 162, 164, 181, 187, 192, 207, 222, 238, 253, 297, 304, 312, 316, 347, 363, 395, 398, 466, 521, 549, 566, 703, 705, 863, 866]}, "dispersion_cm-1": {"(ζ, 0, 0)": {"ζ = 0": [0, 0, 0, 67, 67, 100, 104, 124, 126, 132, 132, 134, 139, 149, 157, 164, 188, 188, 216, 216, 243, 243, 283, 295, 295, 302, 386, 404, 434, 571, 571, 581, 586, 781, 785, 810], "ζ = 1/2*": [82, 85, 94, 98, 102, 104, 112, 120, 120, 125, 127, 160, 168, 182, 187, 190, 207, 222, 238, 254, 297, 303, 312, 316, 347, 363, 395, 398, 466, 521, 549, 566, 703, 705, 863, 866], "ζ = 1": [24, 24, 54, 62, 62, 105, 105, 113, 120, 120, 134, 134, 150, 150, 155, 167, 181, 188, 188, 218, 218, 240, 240, 283, 296, 296, 302, 427, 435, 571, 571, 586, 586, 710, 810, 821]}, "(ζ, ζ, 0)": {"ζ = 0": [0, 0, 0, 67, 67, 100, 104, 124, 126, 132, 132, 134, 139, 149, 157, 164, 188, 188, 216, 216, 243, 243, 283, 295, 295, 302, 386, 404, 434, 571, 571, 581, 586, 781, 785, 810], "ζ = 1/4*": [82, 90, 90, 112, 114, 120, 123, 128, 145, 151, 156, 161, 167, 177, 181, 188, 189, 190, 228, 233, 235, 243, 288, 338, 344, 393, 395, 410, 456, 518, 587, 594, 673, 721, 853, 861], "ζ = 1/2": [-24, 36, 48, 61, 115, 121, 121, 122, 126, 133, 136, 149, 149, 155, 175, 179, 197, 211, 213, 276, 278, 321, 326, 374, 377, 428, 433, 434, 443, 484, 610, 619, 700, 700, 908, 912]}, "(0, 0, ζ)": {"ζ = 0": [0, 0, 0, 67, 67, 100, 100, 124, 124, 132, 132, 134, 149, 149, 157, 164, 176, 188, 188, 216, 216, 243, 243, 283, 295, 295, 302, 428, 434, 571, 571, 586, 586, 710, 810, 821], "ζ = 1/2*": [16, 16, 35, 65, 65, 102, 102, 122, 122, 124, 133, 133, 149, 149, 156, 165, 179, 188, 188, 217, 217, 242, 242, 283, 296, 296, 302, 428, 435, 571, 571, 586, 586, 710, 810, 821], "ζ = 1": [24, 24, 54, 62, 62, 105, 105, 113, 120, 120, 134, 134, 150, 150, 155, 167, 181, 188, 188, 218, 218, 240, 240, 283, 296, 296, 302, 427, 435, 571, 571, 586, 586, 710, 810, 821]}}, "density_of_states": {"bin_width_cm-1": 50, "percent_of_modes": [1, 9, 22, 15, 11, 6, 5, 5, 5, 3, 2, 5, 1, 2, 3, 0, 2, 4, 0], "percent_imaginary": "<0.1"}, "mean_frequency_cm-1": null, "zero_point_energy_meV_per_atom": null, "vibrational_entropy_J_per_K_mol_atoms": null, "isochoric_heat_capacity_J_per_K_mol_atoms": null}, "structure": {"cell": {"a": 3.979, "c": 21.774}, "sites": [["K", "4e", 0, 0, 0.1932], ["Sr", "2a", 0, 0, 0], ["Ta", "4e", 0, 0, 0.4033], ["O", "2b", 0, 0, 0.5], ["O", "4e", 0, 0, 0.3183], ["O", "8g", 0, 0.5, 0.0877]], "relaxed_in": "r²SCAN", "starting_structure": "a measured one from the Crystallography Open Database"}, "ground_state": {"method": "r²SCAN", "program": "our DFT code", "energy_above_hull_meV_per_atom": 0, "magnetic_order": "none"}, "notes_on_the_results": {"notes": ["There are imaginary modes at 1 of the 4 wavevectors that were calculated. The lowest calculated mode is 24i cm⁻¹ at q = (1/2, 1/2, 0). It has 100% of its kinetic energy on O, and moves the atoms mostly perpendicular to c. O moves furthest. So the crystal would probably distort at 0 K, unless zero-point motion prevents it. Heat can make such a structure stable, which harmonic phonons can't show.", "The sums over the modes don't count as values, since they need every mode to be real. With every imaginary mode taken as a real one of the same size, the sums over the zone give a mean frequency of 302 cm⁻¹, a zero-point energy of 56.1 meV per atom, and at 298 K an entropy of 24.5 and a heat capacity of 20.3 J/(K·mol of atoms). The lowest gap in the spectrum runs from 466 to 484 cm⁻¹."]}, "run_times": {"this_property": ["Our DFT code, r²SCAN single point (12 atoms, 200 k-points): 15 s on 4 vCPUs (AMD EPYC).", "Our DFT code, r²SCAN single point, 38 runs: from 10 s (12 atoms, 200 k-points) to 33 s (24 atoms, 100 k-points) on 16 vCPUs, summing to 12 min.", "Our DFT code, r²SCAN DFPT permittivity and Born charges with their ground state (12 atoms, 64 k-points, further k-points of its own for the field's response): 10 s on 16 vCPUs (AMD EPYC).", "phonopy, phonon spectrum and thermal properties from given force constants (12 atoms): 10 s on 4 vCPUs (Intel Xeon).", "phonopy, phonon density of states from given force constants (12 atoms): 4 s on 4 vCPUs (Intel Xeon).", "phonopy, phonon dispersion from given force constants (12 atoms): 1 s on 4 vCPUs (Intel Xeon).", "Together these used 3.3 vCPU-hours."]}}